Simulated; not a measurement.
{"film": "amorphous In–Ga oxide (In:Ga = 1:5)", "defect": "one added H", "method": "Plane-wave PAW DFT in VASP 6.6.1, with the potentials In_d, Ga_d_GW, Zn, O and H, at 450 eV, in a periodic amorphous cell of about 72 metal atoms, made self-consistent at the one k-point (¼, ¼, ¼). Each run begins with a rough one in PBEsol, which in a charged cell gives a BRMIX warning, as it starts from neutral atoms. Every run is a single point at a structure that r²SCAN relaxed in our DFT code, in a cell that a learned potential had quenched. A defect's structure is a minimum from a search about one site. It needn't be the lowest there, nor its charge the stable one. The cell has one defect for about 100 O, and a uniform background cancels any charge. Its O are matched to the perfect film's by the least movement, which also names any vacant site, and a distance from the defect is from the nearest of that site and its H. r²SCAN and LAK are meta-GGAs, and HSE06 is a screened hybrid. A quadrupole coupling, as NMR sees it, is C_Q = eQV_zz/h, where V_zz is the largest principal value in size of the electric field gradient at the nucleus, with the atoms at rest and no spin. η is that tensor's asymmetry, from 0 to 1, and near 1 the sign of C_Q means little. Q is 2.85783 for ²H, −25.58 for ¹⁷O, 772 for ¹¹⁵In, 107 for ⁷¹Ga and 122 for ⁶⁷Zn, in mb (Pyykkö, Mol. Phys. 116, 1328, 2018), the last good to 8%. The cores are frozen, so their polarisation is left out. The atoms described are any H, any hydroxyl's O, the nearest metal to any H on metal and, where electrons are trapped, the nearby metal or pair of metals whose spheres gain most s electrons in r²SCAN. Beside an H, those must also match the metals that hold the electrons in our DFT code. If that leaves no O or no metal, the most changed one is added, which is that within 4 Å whose 1s level the defect moves most, up or down. In, Ga and Zn count as bonded to O within 2.65, 2.35 and 2.5 Å, and to H within 2.45, 2.2 and 2.25, and H to O within 1.3.", "film's_making": "The film is modelled by 8 cubic, periodic and stoichiometric cells of 180 atoms, with no surface and no hydrogen of their own. A learned potential cooled each from a melt, at 10 K/ps from 1,900 to 700 K, at no pressure. r²SCAN relaxed the cells to zero pressure, though a cube keeps a shear stress of about 1 GPa, and aged them: it put a vacancy (neutral, and +2) or a proton at each O, or a hydride beside each metal atom, relaxed, undid that and relaxed again, and kept any form that was over 0.04 eV lower with no O–O or metal–metal bond. A wider search can still find lower ones. A sputtered or ALD film isn't made so, and its structure may differ.", "known_errors": "Against PySCF's r²SCAN with all electrons in 11 small molecules, the gradients at In, Ga and Zn were on average 10 to 12% too small with the usual potentials, and 2 to 4% with semicore ones, which free the next s and p shells. With either they were about 4% too small at O, and 3% too large at H. In four cells of amorphous InGaZnO₄, semicore potentials raised In's by 10%, Ga's by 9% and Zn's by 4%. No value here is corrected for that. In five defects' cells with the usual potentials, a cutoff of 600 eV or four k-points moved an element's in r²SCAN by under 1% on average. No larger cell was tried, and no second code has repeated a film.", "lab_check": "Against seven measured couplings of Zn, Ga and O in crystalline oxides and hydroxides, r²SCAN's median miss was 20%, which misses our bar of 15%, LAK's 20% and HSE06's 18%. r²SCAN's were 20 to 26% too small at three Ga, 43% at the one Zn, and up to 17% too large at three O. With semicore potentials, which we tried afterwards, its median miss was 18%. We found none at In or H, or in a film.", "series": "Quadrupole couplings: added H atoms in amorphous In–Ga oxide (In:Ga = 1:5)", "cell": {"name": "cell 8, site 111", "atoms_with_no_defect": "In12 Ga60 O108", "side_Å": 12.98, "film's_density_g/cm³": 5.5}, "charge": "−1", "hydrogen_is": "a hydroxyl", "atoms_within_4_Å_of_the_defect_or_described_below,_by_their_numbers_in_this_cell,_xyz_in_Å": "H 180: 0.00 0.00 0.00; O 132: -0.18 -0.97 0.09; O 156: 0.55 1.47 0.60; Ga 24: 0.15 -1.15 1.89; O 84: -1.27 0.57 -1.87; In 1: -1.95 -1.33 -0.99; O 111: 1.90 -0.64 1.86; Ga 65: 0.49 0.01 -2.73; Ga 45: 2.36 1.08 1.10; O 76: -2.75 0.18 0.64; O 114: -0.67 0.24 2.83; O 102: 1.38 1.58 -2.10; O 81: 1.66 -1.36 -2.15; Ga 67: -0.08 1.97 2.33; Ga 35: 0.88 2.83 -0.80; In 6: -2.47 2.37 -0.16; Ga 21: -2.47 0.26 2.46; O 171: -0.86 -2.33 -2.51; O 83: -0.87 3.32 -1.12; O 75: -0.47 -2.81 2.26; O 124: -1.79 2.60 1.82; O 174: 2.56 2.88 0.33; Ga 70: 1.00 -3.14 -2.21; Ga 48: -0.75 -0.93 -4.61", "about_this_form": ["Its H is bonded as at charge +1, and metals nearby trap the two further electrons. Except in Ga-rich films with no In, such forms nearly always lie over their site's form at +1 in HSE06, even with the Fermi level at the conduction edge.", "The film doesn't go back once this defect is undone, so its changes include a lasting rearrangement."], "nuclei": [{"nucleus": "²H of atom 180", "is": "a hydroxyl's H", "neighbours_(and_how_many_O_each_metal_has)": "nearest O at 0.987 and 1.68 Å; its O has Ga at 1.84 Å (4 O), In at 2.10 Å (6 O)", "C_Q_MHz": {"r²SCAN": 0.22, "LAK": 0.218, "HSE06": 0.221}, "η": {"r²SCAN": 0.1, "LAK": 0.1, "HSE06": 0.09}}, {"nucleus": "¹⁷O of atom 132", "is": "a hydroxyl's O", "neighbours_(and_how_many_O_each_metal_has)": "Ga at 1.84 Å (4 O), In at 2.10 Å (6 O); H at 0.987 Å", "from_the_defect_Å": 0.99, "in_the_perfect_film": "Ga at 1.81 Å (4 O), Ga at 1.85 Å (4 O), In at 2.08 Å (6 O)", "moved_from_there_Å": 0.27, "in_the_perfect_film_in_r²SCAN": {"C_Q_MHz": 6.08, "η": 0.69}, "C_Q_MHz": {"r²SCAN": 5.68, "LAK": 5.54, "HSE06": 5.81}, "η": {"r²SCAN": 0.71, "LAK": 0.85, "HSE06": 0.67}}, {"nucleus": "⁷¹Ga of atom 65", "is": "a metal with a share of the trapped electrons", "neighbours": "O at 1.89, 1.91 and 2.03 Å; nearest metal Ga at 2.44 Å", "from_the_defect_Å": 2.77, "in_the_perfect_film": "O at 1.84, 1.85, 1.88 and 1.88 Å; nearest metal In at 2.97 Å", "moved_from_there_Å": 1.13, "s_electrons_gained_in_r²SCAN": 0.11, "in_the_perfect_film_in_r²SCAN": {"C_Q_MHz": 10.8, "η": 0.75}, "C_Q_MHz": {"r²SCAN": 28.9, "LAK": 29.5, "HSE06": 29.7}, "η": {"r²SCAN": 0.56, "LAK": 0.61, "HSE06": 0.59}}, {"nucleus": "⁷¹Ga of atom 48", "is": "a metal with a share of the trapped electrons", "neighbours": "O at 1.89, 1.91 and 1.92 Å; nearest metal Ga at 2.44 Å", "from_the_defect_Å": 4.76, "in_the_perfect_film": "O at 1.79, 1.82, 1.85 and 1.87 Å; nearest metal Ga at 2.93 Å", "moved_from_there_Å": 0.37, "s_electrons_gained_in_r²SCAN": 0.09, "in_the_perfect_film_in_r²SCAN": {"C_Q_MHz": -26.8, "η": 0.74}, "C_Q_MHz": {"r²SCAN": -29.2, "LAK": -30.6, "HSE06": -30.8}, "η": {"r²SCAN": 0.16, "LAK": 0.16, "HSE06": 0.16}}], "other_atoms_within_4_Å": {"columns": "the atom (and its neighbours), its distance from the defect in Å, C_Q in MHz in the perfect film in r²SCAN, the same here in r²SCAN, LAK and HSE06, and η here in r²SCAN", "rows": ["O 156 (Ga3) 1.68 4.61 3.59 3.49 3.65 0.20", "Ga 24 (4 O) 2.22 13.4 -14.3 -14.5 -15.0 0.57", "O 84 (InGa2, was In2Ga) 2.33 4.20 3.89 3.72 3.97 0.89", "In 1 (6 O) 2.56 236 -112 -110 117 0.99", "O 111 (Ga3) 2.74 5.33 5.53 5.12 5.74 0.57", "Ga 45 (5 O) 2.82 29.2 30.5 30.7 31.5 0.31", "O 76 (In3Ga, was In2Ga) 2.82 3.80 -2.64 -2.56 -2.68 0.95", "O 114 (Ga3) 2.92 4.54 4.48 4.23 4.62 0.16", "O 102 (Ga3) 2.97 5.73 5.74 5.33 6.00 0.50", "O 81 (Ga3) 3.04 4.76 4.66 4.29 4.88 0.57", "Ga 67 (5 O) 3.06 -15.3 -14.0 -14.2 -14.5 0.77", "Ga 35 (5 O) 3.07 -18.0 14.3 14.4 14.7 0.77", "In 6 (5 O) 3.42 197 -298 -296 -317 0.84", "Ga 21 (4 O) 3.50 18.6 21.0 21.4 21.5 0.28", "O 171 (InGa2) 3.53 5.32 -2.46 -2.35 -2.67 0.95", "O 83 (InGa2, was InGa3) 3.62 3.07 5.61 5.25 5.82 0.18", "O 75 (InGa2) 3.64 6.38 6.54 6.20 6.69 0.58", "O 124 (InGa2) 3.64 4.06 3.77 3.57 3.94 0.31", "O 174 (Ga4) 3.86 -2.13 -2.43 -2.31 -2.55 0.81", "Ga 70 (5 O, was 4 O) 3.97 29.1 10.1 10.0 10.3 0.87"]}, "run_times": ["r²SCAN ground state, with core levels and field gradients, in VASP, 2 runs (180 to 181 atoms): 706 to 735 s each on 16 vCPUs (AMD EPYC, Intel Xeon).", "LAK ground state, with core levels and field gradients, in VASP (181 atoms): 926 s on 16 vCPUs (AMD EPYC).", "HSE06 ground state, with core levels and field gradients, in VASP (181 atoms): 5,152 s on 16 vCPUs (AMD EPYC)."]}